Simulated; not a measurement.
{"material": "amorphous Si₀.₆Zr₀.₄O₂ on Si", "family": "amorphous insulators on silicon, germanium and other cubic channels", "design": {"channel": "Si", "host": "Si", "guest": "Zr", "share": 0.4, "nitrogen": 0}, "what": "one periodic stack of amorphous Si₀.₆Zr₀.₄O₂ and Si(001), with two interfaces", "formula": "Zr16O96Si112", "method": "A stack is periodic, with two abrupt interfaces on Si(001), and has no native oxide, interlayer, hydrogen or fixed charge. The insulator has just enough extra anions to take the electrons of the faces' cut bonds. The insulator was melted and quenched between the faces by the learned potential PET-MAD, with every mass set to 25 u, under restraints that keep the channel whole, its back bonds free of anions, the anions apart and the film unpolarised. Then r²SCAN relaxed it for up to about eight steps at one k-point, with the channel's inner planes held, and lined up the two sides by the potentials at their atoms. The insulator's edges are medians over 6 cells of the glass alone, which PET-MAD quenched and r²SCAN relaxed. They are from PBE0 with 1/ε∞ of exact exchange, in one snapshot of PET-MAD's zero-point and 300 K vibrations. The channel's edges are HSE06's at r²SCAN's lattice, with the valence edge raised as spin–orbit coupling raises r²SCAN's. The code is our DFT code, but for the channel's lattice and spin–orbit shift and the glass's ε∞, which are VASP's.", "check_against_measurements": {"summary": "This method failed its check, against internal photoemission from one group on 12 channels and photoemission from seven groups on silicon. Between channels, a change in the insulator's conduction edge over the channel's valence edge was 0.68 eV off (root mean square), where 0.5 was allowed and predicting no change gives 0.70. A change of insulator was 0.69 eV off for electrons, against 0.64, and 0.87 for holes, against 0.92. Without silica, both were about twice as far off as predicting no change. Against internal photoemission, the conduction edges of insulators other than silica lay 0.5 eV too low on silicon, on average, and 0.5 eV too high on germanium. Barriers for holes were 0.7 eV too high on average, and Al₂O₃'s and HfO₂'s on silicon 0.9 to 2.3 eV too high. Nine of the alloy channels weren't compared, SiGe among them. The channel's gap, which the barrier for electrons subtracts, is unchecked, as are the density, the permittivity and the bonds.", "properties": {}}, "caveats": ["The potential feels no long-range field, and it sets where the ions near the interface end up, and so the interface's dipole. Melting eight pairs again in r²SCAN moved their mean barriers by up to 0.7 eV, and the standard errors leave that out.", "A stack has a gap if r²SCAN gives it over 0.3 eV at its one k-point. The others are averaged in, and the mean is unsound if they are the majority.", "By our own rule, a cell is partly crystallised if its cations' strongest Bragg peak is over half a perfect crystal's. Glassy ones have 0.15 to 0.4 of it, and some lie between.", "The hybrid's gaps of these glasses can miss those of real films by about 2 eV either way. Silica's is 9.9 eV against a measured 8.9 (Afanas'ev and Stesmans, 2000)."], "against_photoemission": "This very pair wasn't compared. In the check's Si₀.₆Hf₀.₄O₂ on Si, the insulator's conduction edge over the channel's valence edge is 0.28 eV above one group's measured value, and the barrier for holes is 1.22 eV above one group's measured value. In the check's SiO₂ on Si, the insulator's conduction edge over the channel's valence edge is 0.11 eV below the median of 3 series of measurements (whose values span 0.2 eV), and the barrier for holes is 1.13 eV above the median of 5 series of measurements (whose values span 0.5 eV). This design may miss by another amount.", "this_stack": {"electron_barrier_ev": 1.787, "hole_barrier_ev": 4.849, "r2scan_gap_at_one_k_point_ev": 0.833}, "mean_of_all_stacks": {"electron_barrier_ev": 2.07, "hole_barrier_ev": 4.562, "percent_with_a_gap": 100.0}, "partly_crystallised": false, "strongest_bragg_peak_of_the_cations": 0.242, "mean_atom_of_the_channel_faces": {"bonds_to_insulator_anions": 2.0, "bonds_to_insulator_cations": 0.0, "bonds_along_the_face": 0.0, "share_with_under_four_bonds": 0.0}, "largest_force_left_ev_angstrom": 0.111, "quench_ps": 13.8, "structure_from_learned_potential": {"lattice_angstrom": [[10.88, 0.0, 0.0], [0.0, 10.88, 0.0], [0.0, 0.0, 31.814]], "sites_fractional": [["Si", 0.0202, 0.02, 0.4259], ["Si", 0.2301, 0.2282, 0.4249], ["Si", 0.0058, 0.5199, 0.4347], ["Si", 0.2233, 0.7131, 0.428], ["Si", 0.5185, 0.0147, 0.4258], ["Si", 0.7217, 0.227, 0.4311], ["Si", 0.5088, 0.5318, 0.4295], ["Si", 0.7244, 0.7342, 0.4335], ["Si", 0.1177, 0.3804, 0.3885], ["Si", 0.3791, 0.1265, 0.3837], ["Si", 0.1228, 0.8669, 0.3866], ["Si", 0.37, 0.6232, 0.3828], ["Si", 0.6199, 0.3787, 0.3894], ["Si", 0.8671, 0.1245, 0.3869], ["Si", 0.6302, 0.8751, 0.3856], ["Si", 0.8686, 0.6258, 0.3893], ["Si", 0.9964, 0.2516, 0.3441], ["Si", 0.25, 0.9956, 0.3432], ["Si", 0.9945, 0.7472, 0.3436], ["Si", 0.2459, 0.4957, 0.3423], ["Si", 0.5024, 0.2547, 0.3426], ["Si", 0.7509, 0.9992, 0.342], ["Si", 0.4988, 0.7522, 0.3427], ["Si", 0.7492, 0.4979, 0.3445], ["Si", 0.125, 0.125, 0.2992], ["Si", 0.375, 0.375, 0.2992], ["Si", 0.125, 0.625, 0.2992], ["Si", 0.375, 0.875, 0.2992], ["Si", 0.625, 0.125, 0.2992], ["Si", 0.875, 0.375, 0.2992], ["Si", 0.625, 0.625, 0.2992], ["Si", 0.875, 0.875, 0.2992], ["Si", 0.0, 0.0, 0.2565], ["Si", 0.25, 0.25, 0.2565], ["Si", 0.0, 0.5, 0.2565], ["Si", 0.25, 0.75, 0.2565], ["Si", 0.5, 0.0, 0.2565], ["Si", 0.75, 0.25, 0.2565], ["Si", 0.5, 0.5, 0.2565], ["Si", 0.75, 0.75, 0.2565], ["Si", 0.125, 0.375, 0.2137], ["Si", 0.375, 0.125, 0.2137], ["Si", 0.125, 0.875, 0.2137], ["Si", 0.375, 0.625, 0.2137], ["Si", 0.625, 0.375, 0.2137], ["Si", 0.875, 0.125, 0.2137], ["Si", 0.625, 0.875, 0.2137], ["Si", 0.875, 0.625, 0.2137], ["Si", 0.0, 0.25, 0.171], ["Si", 0.25, 0.0, 0.171], ["Si", 0.0, 0.75, 0.171], ["Si", 0.25, 0.5, 0.171], ["Si", 0.5, 0.25, 0.171], ["Si", 0.75, 0.0, 0.171], ["Si", 0.5, 0.75, 0.171], ["Si", 0.75, 0.5, 0.171], ["Si", 0.125, 0.125, 0.1282], ["Si", 0.375, 0.375, 0.1282], ["Si", 0.125, 0.625, 0.1282], ["Si", 0.375, 0.875, 0.1282], ["Si", 0.625, 0.125, 0.1282], ["Si", 0.875, 0.375, 0.1282], ["Si", 0.625, 0.625, 0.1282], ["Si", 0.875, 0.875, 0.1282], ["Si", 0.0042, 0.9951, 0.0871], ["Si", 0.2503, 0.2541, 0.0857], ["Si", 0.9959, 0.5023, 0.086], ["Si", 0.2508, 0.7527, 0.0848], ["Si", 0.4995, 0.9993, 0.0853], ["Si", 0.7524, 0.2521, 0.0879], ["Si", 0.495, 0.5033, 0.0853], ["Si", 0.7487, 0.7534, 0.0856], ["Si", 0.1206, 0.378, 0.0441], ["Si", 0.3803, 0.1322, 0.0439], ["Si", 0.1286, 0.8792, 0.0415], ["Si", 0.3735, 0.631, 0.0406], ["Si", 0.6304, 0.3798, 0.0468], ["Si", 0.8829, 0.1271, 0.0487], ["Si", 0.6248, 0.8763, 0.0419], ["Si", 0.8775, 0.6337, 0.0431], ["Si", 0.0257, 0.2221, 0.0042], ["Si", 0.2418, 0.0246, 0.0022], ["Si", 0.0134, 0.744, 0.9987], ["Si", 0.2141, 0.5304, 0.0038], ["Si", 0.5321, 0.2367, 0.0048], ["Si", 0.7401, 0.0282, 0.0072], ["Si", 0.526, 0.7296, 0.9979], ["Si", 0.7349, 0.521, 0.0044], ["O", 0.4286, 0.8889, 0.8843], ["Si", 0.2473, 0.5424, 0.6254], ["O", 0.2488, 0.6243, 0.6678], ["O", 0.5803, 0.6687, 0.6035], ["O", 0.33, 0.3814, 0.5501], ["O", 0.7774, 0.7811, 0.4792], ["Si", 0.2794, 0.6384, 0.7165], ["Zr", 0.4347, 0.1321, 0.7088], ["O", 0.4971, 0.9355, 0.6999], ["O", 0.629, 0.6217, 0.9952], ["O", 0.0098, 0.9098, 0.7362], ["O", 0.9073, 0.2293, 0.6953], ["O", 0.7516, 0.7825, 0.5642], ["O", 0.4579, 0.0475, 0.5352], ["Si", 0.9848, 0.6111, 0.8188], ["O", 0.9587, 0.8034, 0.9548], ["Si", 0.1226, 0.1368, 0.591], ["O", 0.0446, 0.1302, 0.7621], ["O", 0.9517, 0.2604, 0.9623], ["O", 0.0857, 0.1994, 0.8634], ["O", 0.0798, 0.281, 0.587], ["Si", 0.3664, 0.9983, 0.9141], ["Zr", 0.8128, 0.4451, 0.5239], ["O", 0.27, 0.1241, 0.5822], ["O", 0.1374, 0.1283, 0.9907], ["O", 0.5839, 0.1182, 0.7498], ["O", 0.1165, 0.5386, 0.5988], ["O", 0.6878, 0.2347, 0.9102], ["O", 0.4233, 0.4185, 0.8035], ["O", 0.7447, 0.989, 0.522], ["O", 0.5722, 0.408, 0.5876], ["O", 0.4487, 0.5268, 0.9149], ["O", 0.3124, 0.9682, 0.9604], ["O", 0.7145, 0.5999, 0.7746], ["Si", 0.0325, 0.7613, 0.7411], ["O", 0.238, 0.4278, 0.8799], ["Si", 0.193, 0.1558, 0.7642], ["O", 0.6365, 0.7269, 0.8502], ["O", 0.6412, 0.769, 0.719], ["O", 0.6079, 0.9385, 0.6194], ["Zr", 0.6563, 0.1512, 0.5193], ["O", 0.1158, 0.6185, 0.4442], ["Si", 0.4509, 0.7057, 0.5823], ["O", 0.0203, 0.0136, 0.9184], ["O", 0.9413, 0.479, 0.4785], ["O", 0.1247, 0.124, 0.4245], ["O", 0.1984, 0.924, 0.5209], ["O", 0.0836, 0.0865, 0.6378], ["Si", 0.8067, 0.8537, 0.5235], ["O", 0.9975, 0.9991, 0.4757], ["O", 0.6013, 0.1625, 0.5849], ["O", 0.8386, 0.9847, 0.6794], ["O", 0.6184, 0.1165, 0.4481], ["O", 0.934, 0.6832, 0.7149], ["Zr", 0.6929, 0.8842, 0.6669], ["O", 0.4129, 0.3066, 0.7301], ["O", 0.4718, 0.1016, 0.9158], ["Si", 0.0982, 0.0586, 0.877], ["Si", 0.8486, 0.3431, 0.6688], ["Si", 0.5392, 0.2361, 0.9138], ["O", 0.2644, 0.6632, 0.9071], ["O", 0.9503, 0.4024, 0.8811], ["Si", 0.2333, 0.6937, 0.856], ["O", 0.4989, 0.7652, 0.9498], ["O", 0.4363, 0.485, 0.4701], ["Zr", 0.4622, 0.0317, 0.5992], ["Zr", 0.8389, 0.3367, 0.9227], ["O", 0.4461, 0.1406, 0.65], ["Si", 0.6635, 0.2969, 0.5954], ["Si", 0.7098, 0.6087, 0.8248], ["Zr", 0.3693, 0.8598, 0.5112], ["O", 0.817, 0.9911, 0.9656], ["O", 0.6255, 0.4975, 0.8453], ["Si", 0.6344, 0.1368, 0.7962], ["O", 0.2447, 0.1201, 0.7183], ["Zr", 0.3638, 0.9335, 0.8215], ["O", 0.1754, 0.7313, 0.7344], ["Si", 0.089, 0.3989, 0.6173], ["Zr", 0.9941, 0.0737, 0.6906], ["Zr", 0.6976, 0.9106, 0.8427], ["Zr", 0.9329, 0.9916, 0.7907], ["Si", 0.5385, 0.3786, 0.8325], ["O", 0.0029, 0.7324, 0.7901], ["O", 0.0093, 0.4768, 0.7996], ["O", 0.6355, 0.1302, 0.9953], ["O", 0.9656, 0.4049, 0.6453], ["O", 0.8035, 0.5516, 0.5792], ["O", 0.6089, 0.641, 0.4409], ["O", 0.4116, 0.7033, 0.7215], ["O", 0.6271, 0.279, 0.8105], ["O", 0.4739, 0.8574, 0.7794], ["O", 0.2243, 0.3994, 0.6422], ["O", 0.273, 0.0699, 0.7964], ["Si", 0.7308, 0.6701, 0.5965], ["O", 0.257, 0.4646, 0.9606], ["O", 0.7663, 0.2644, 0.4786], ["O", 0.5173, 0.2788, 0.5131], ["O", 0.3723, 0.6609, 0.8398], ["O", 0.7859, 0.4481, 0.6982], ["O", 0.7661, 0.2858, 0.5566], ["O", 0.7768, 0.091, 0.8079], ["O", 0.4979, 0.2956, 0.9591], ["O", 0.4849, 0.3134, 0.8747], ["O", 0.7389, 0.2926, 0.6394], ["O", 0.9545, 0.8534, 0.5337], ["Zr", 0.4837, 0.4705, 0.5317], ["O", 0.2198, 0.8308, 0.838], ["O", 0.8506, 0.6186, 0.8422], ["Si", 0.5011, 0.8178, 0.731], ["O", 0.8121, 0.9068, 0.8911], ["Zr", 0.0954, 0.3749, 0.8455], ["O", 0.2918, 0.7528, 0.4701], ["O", 0.3606, 0.5952, 0.5985], ["O", 0.4554, 0.6855, 0.5319], ["O", 0.3972, 0.8456, 0.5853], ["O", 0.7631, 0.7114, 0.6473], ["Si", 0.3006, 0.5119, 0.9151], ["Si", 0.0541, 0.9584, 0.5209], ["Si", 0.3381, 0.3872, 0.7627], ["O", 0.2797, 0.5133, 0.7444], ["O", 0.0421, 0.0689, 0.5553], ["O", 0.1029, 0.6203, 0.8515], ["O", 0.4572, 0.9392, 0.4636], ["O", 0.5593, 0.041, 0.8292], ["O", 0.782, 0.4673, 0.9599], ["O", 0.0335, 0.9807, 0.8396], ["O", 0.8002, 0.8614, 0.7982], ["Si", 0.9036, 0.9259, 0.9309], ["O", 0.1131, 0.6345, 0.9896], ["O", 0.6604, 0.5009, 0.5085], ["Zr", 0.4819, 0.6898, 0.8911], ["Zr", 0.3466, 0.2192, 0.5274], ["Zr", 0.7676, 0.619, 0.7137], ["O", 0.2633, 0.2395, 0.474], ["O", 0.2476, 0.0359, 0.885], ["O", 0.2183, 0.3007, 0.7811]]}, "structure_after_r2scan": {"lattice_angstrom": [[10.88, 0.0, 0.0], [0.0, 10.88, 0.0], [0.0, 0.0, 31.814]], "sites_fractional": [["Si", 0.0222, 0.0176, 0.4234], ["Si", 0.2315, 0.2267, 0.4236], ["Si", 0.0086, 0.5196, 0.4316], ["Si", 0.227, 0.7111, 0.4253], ["Si", 0.5186, 0.0121, 0.4239], ["Si", 0.7244, 0.2235, 0.4285], ["Si", 0.5112, 0.5279, 0.4246], ["Si", 0.7239, 0.7317, 0.4292], ["Si", 0.12, 0.3791, 0.3879], ["Si", 0.3798, 0.1261, 0.3832], ["Si", 0.1256, 0.8657, 0.3856], ["Si", 0.3705, 0.6215, 0.3803], ["Si", 0.6235, 0.3757, 0.3877], ["Si", 0.8692, 0.1222, 0.3855], ["Si", 0.6296, 0.8745, 0.3837], ["Si", 0.8703, 0.6246, 0.3876], ["Si", 0.9979, 0.2513, 0.3434], ["Si", 0.2504, 0.9961, 0.3425], ["Si", 0.9959, 0.7472, 0.3427], ["Si", 0.2449, 0.4942, 0.3411], ["Si", 0.5026, 0.2534, 0.3418], ["Si", 0.7507, 0.9991, 0.3409], ["Si", 0.4988, 0.7518, 0.3412], ["Si", 0.7502, 0.4976, 0.3432], ["Si", 0.125, 0.125, 0.2992], ["Si", 0.375, 0.375, 0.2992], ["Si", 0.125, 0.625, 0.2992], ["Si", 0.375, 0.875, 0.2992], ["Si", 0.625, 0.125, 0.2992], ["Si", 0.875, 0.375, 0.2992], ["Si", 0.625, 0.625, 0.2992], ["Si", 0.875, 0.875, 0.2992], ["Si", 0.0, 0.0, 0.2565], ["Si", 0.25, 0.25, 0.2565], ["Si", 0.0, 0.5, 0.2565], ["Si", 0.25, 0.75, 0.2565], ["Si", 0.5, 0.0, 0.2565], ["Si", 0.75, 0.25, 0.2565], ["Si", 0.5, 0.5, 0.2565], ["Si", 0.75, 0.75, 0.2565], ["Si", 0.125, 0.375, 0.2137], ["Si", 0.375, 0.125, 0.2137], ["Si", 0.125, 0.875, 0.2137], ["Si", 0.375, 0.625, 0.2137], ["Si", 0.625, 0.375, 0.2137], ["Si", 0.875, 0.125, 0.2137], ["Si", 0.625, 0.875, 0.2137], ["Si", 0.875, 0.625, 0.2137], ["Si", 0.0, 0.25, 0.171], ["Si", 0.25, 0.0, 0.171], ["Si", 0.0, 0.75, 0.171], ["Si", 0.25, 0.5, 0.171], ["Si", 0.5, 0.25, 0.171], ["Si", 0.75, 0.0, 0.171], ["Si", 0.5, 0.75, 0.171], ["Si", 0.75, 0.5, 0.171], ["Si", 0.125, 0.125, 0.1282], ["Si", 0.375, 0.375, 0.1282], ["Si", 0.125, 0.625, 0.1282], ["Si", 0.375, 0.875, 0.1282], ["Si", 0.625, 0.125, 0.1282], ["Si", 0.875, 0.375, 0.1282], ["Si", 0.625, 0.625, 0.1282], ["Si", 0.875, 0.875, 0.1282], ["Si", 0.0044, 0.9941, 0.0863], ["Si", 0.2516, 0.2519, 0.085], ["Si", 0.9975, 0.4999, 0.0854], ["Si", 0.2517, 0.7515, 0.0844], ["Si", 0.5003, 0.998, 0.0848], ["Si", 0.753, 0.2511, 0.0869], ["Si", 0.4966, 0.5011, 0.0848], ["Si", 0.7501, 0.7514, 0.0849], ["Si", 0.1208, 0.3742, 0.0426], ["Si", 0.3802, 0.1286, 0.0421], ["Si", 0.1283, 0.8758, 0.0401], ["Si", 0.3742, 0.6279, 0.0399], ["Si", 0.6287, 0.3764, 0.0446], ["Si", 0.8819, 0.124, 0.047], ["Si", 0.6248, 0.8737, 0.0406], ["Si", 0.8772, 0.6285, 0.042], ["Si", 0.0258, 0.2175, 0.0024], ["Si", 0.2401, 0.0218, 0.0003], ["Si", 0.0159, 0.7356, 0.998], ["Si", 0.2166, 0.5264, 0.0027], ["Si", 0.5326, 0.2309, 0.0023], ["Si", 0.7396, 0.0242, 0.0052], ["Si", 0.5264, 0.7253, 0.9971], ["Si", 0.7332, 0.5182, 0.0026], ["O", 0.4154, 0.8798, 0.8818], ["Si", 0.2365, 0.5364, 0.625], ["O", 0.2066, 0.608, 0.6685], ["O", 0.5827, 0.6628, 0.603], ["O", 0.3371, 0.3794, 0.5473], ["O", 0.7747, 0.7795, 0.475], ["Si", 0.271, 0.619, 0.7136], ["Zr", 0.4232, 0.106, 0.7061], ["O", 0.485, 0.9129, 0.6898], ["O", 0.6305, 0.6197, 0.9894], ["O", 0.0206, 0.8968, 0.7368], ["O", 0.9126, 0.2237, 0.691], ["O", 0.7435, 0.7759, 0.559], ["O", 0.4609, 0.0404, 0.5337], ["Si", 0.9806, 0.5925, 0.8174], ["O", 0.9577, 0.7921, 0.9537], ["Si", 0.1258, 0.1234, 0.588], ["O", 0.0379, 0.1214, 0.7605], ["O", 0.9519, 0.2529, 0.9597], ["O", 0.0745, 0.1893, 0.8611], ["O", 0.0899, 0.2684, 0.5798], ["Si", 0.3588, 0.9944, 0.9107], ["Zr", 0.8163, 0.4403, 0.5207], ["O", 0.2728, 0.1103, 0.5795], ["O", 0.1368, 0.1249, 0.9867], ["O", 0.5813, 0.0839, 0.7431], ["O", 0.1179, 0.5255, 0.5927], ["O", 0.6859, 0.2257, 0.9056], ["O", 0.4194, 0.407, 0.8], ["O", 0.7475, 0.9856, 0.5189], ["O", 0.5774, 0.4087, 0.5826], ["O", 0.4506, 0.5203, 0.9083], ["O", 0.3078, 0.9666, 0.9573], ["O", 0.7196, 0.5927, 0.7705], ["Si", 0.0377, 0.7484, 0.741], ["O", 0.2398, 0.4142, 0.8789], ["Si", 0.1878, 0.1376, 0.7624], ["O", 0.6301, 0.7072, 0.846], ["O", 0.6344, 0.7554, 0.7135], ["O", 0.6263, 0.9434, 0.6164], ["Zr", 0.6591, 0.1474, 0.5165], ["O", 0.1172, 0.6198, 0.4418], ["Si", 0.4505, 0.6955, 0.5834], ["O", 0.0155, 0.0006, 0.916], ["O", 0.9431, 0.4763, 0.4753], ["O", 0.1258, 0.1226, 0.4225], ["O", 0.1982, 0.9095, 0.517], ["O", 0.083, 0.0801, 0.6349], ["Si", 0.8048, 0.8479, 0.5197], ["O", 0.9995, 0.9932, 0.4731], ["O", 0.595, 0.1646, 0.5819], ["O", 0.8459, 0.9761, 0.6826], ["O", 0.6215, 0.1131, 0.4452], ["O", 0.942, 0.6775, 0.711], ["Zr", 0.6972, 0.8832, 0.6656], ["O", 0.4089, 0.2788, 0.7289], ["O", 0.4702, 0.0915, 0.9098], ["Si", 0.0909, 0.0487, 0.8751], ["Si", 0.8522, 0.3351, 0.6641], ["Si", 0.5376, 0.2258, 0.9109], ["O", 0.2641, 0.6502, 0.9041], ["O", 0.9475, 0.398, 0.8809], ["Si", 0.2251, 0.6864, 0.8548], ["O", 0.4943, 0.762, 0.9483], ["O", 0.4373, 0.4796, 0.465], ["Zr", 0.4694, 0.0231, 0.5971], ["Zr", 0.8348, 0.3283, 0.9221], ["O", 0.4399, 0.1293, 0.6483], ["Si", 0.6639, 0.2953, 0.5925], ["Si", 0.7076, 0.5912, 0.8209], ["Zr", 0.3714, 0.852, 0.5092], ["O", 0.8117, 0.9827, 0.9626], ["O", 0.6322, 0.4697, 0.8364], ["Si", 0.622, 0.106, 0.7908], ["O", 0.2265, 0.1034, 0.7142], ["Zr", 0.3551, 0.9002, 0.8172], ["O", 0.1824, 0.7156, 0.738], ["Si", 0.092, 0.3849, 0.6109], ["Zr", 0.0034, 0.069, 0.6899], ["Zr", 0.7007, 0.8898, 0.841], ["Zr", 0.9274, 0.9813, 0.7874], ["Si", 0.534, 0.3581, 0.828], ["O", 0.9978, 0.7118, 0.7882], ["O", 0.006, 0.4584, 0.7981], ["O", 0.6374, 0.1267, 0.9904], ["O", 0.9631, 0.3874, 0.6355], ["O", 0.8038, 0.5495, 0.5759], ["O", 0.6076, 0.6396, 0.4367], ["O", 0.4068, 0.6775, 0.708], ["O", 0.6025, 0.2475, 0.8038], ["O", 0.4453, 0.8349, 0.7679], ["O", 0.2222, 0.3891, 0.6382], ["O", 0.2707, 0.0447, 0.791], ["Si", 0.732, 0.668, 0.5938], ["O", 0.2663, 0.4598, 0.9598], ["O", 0.7698, 0.2597, 0.4762], ["O", 0.5178, 0.2707, 0.508], ["O", 0.3659, 0.6761, 0.8355], ["O", 0.798, 0.4467, 0.6928], ["O", 0.7671, 0.2798, 0.5541], ["O", 0.7658, 0.0717, 0.8038], ["O", 0.4953, 0.2856, 0.9556], ["O", 0.4823, 0.3027, 0.8715], ["O", 0.7359, 0.2874, 0.637], ["O", 0.9526, 0.8416, 0.5296], ["Zr", 0.4883, 0.4648, 0.5253], ["O", 0.1978, 0.8231, 0.8391], ["O", 0.8461, 0.6022, 0.8401], ["Si", 0.489, 0.7954, 0.7213], ["O", 0.8134, 0.8855, 0.8894], ["Zr", 0.0907, 0.3651, 0.8465], ["O", 0.3044, 0.7444, 0.4668], ["O", 0.3558, 0.6031, 0.607], ["O", 0.4474, 0.6656, 0.5334], ["O", 0.4071, 0.8396, 0.583], ["O", 0.7702, 0.7146, 0.6433], ["Si", 0.3032, 0.5, 0.9133], ["Si", 0.0541, 0.946, 0.5178], ["Si", 0.3354, 0.3663, 0.76], ["O", 0.2801, 0.4904, 0.7391], ["O", 0.044, 0.0527, 0.5534], ["O", 0.102, 0.6014, 0.8491], ["O", 0.4578, 0.9368, 0.4622], ["O", 0.5512, 0.0034, 0.822], ["O", 0.7797, 0.4611, 0.9578], ["O", 0.0248, 0.9756, 0.8364], ["O", 0.8011, 0.8434, 0.7957], ["Si", 0.9007, 0.9128, 0.9302], ["O", 0.1158, 0.6282, 0.9854], ["O", 0.6662, 0.495, 0.5024], ["Zr", 0.4765, 0.6897, 0.8911], ["Zr", 0.3492, 0.2143, 0.5263], ["Zr", 0.774, 0.6147, 0.7101], ["O", 0.2642, 0.2348, 0.4732], ["O", 0.2403, 0.0327, 0.8817], ["O", 0.2171, 0.2812, 0.7786]]}, "definitions": "The barrier for holes is the channel's valence edge less the insulator's, and that for electrons is the insulator's conduction edge less the channel's. By our own rule, the glass's valence edge passes over one filled level for every 20 anions, which in oxides usually puts it 0.2 to 0.7 eV under the highest, and with nitrogen can put it further. Its conduction edge passes over up to as many empty levels that are spread over fewer than ten atoms.", "run_times": ["r²SCAN and HSE06 on the channel's crystal in our DFT code (8 atoms): 26 s on 16 vCPUs (Intel Xeon).", "melt, quench and vibrations of the glass with PET-MAD, 6 runs (105 atoms): 914 to 1,838 s each on 4 vCPUs (AMD EPYC, Intel Xeon).", "r²SCAN relaxation of the glass in our DFT code, 6 runs (105 atoms): 167 to 313 s each on 16 vCPUs (AMD EPYC).", "levels of the glass in our DFT code, once with HSE06 and twice with dielectric-dependent PBE0, 6 runs (105 atoms): 193 to 270 s each on 16 vCPUs (AMD EPYC).", "melt and quench of the insulator on the channel with PET-MAD, 10 runs (224 atoms): 1,053 to 1,274 s each on 16 vCPUs (AMD EPYC).", "r²SCAN relaxation of the stack in our DFT code, 10 runs (224 atoms): 107 to 397 s each on 16 vCPUs (AMD EPYC, Intel Xeon)."]}